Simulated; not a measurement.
{"formula": "ZrCd3", "space_group": "Pm-3m", "property": "electric field gradients and quadrupole couplings", "method": {"name": "r²SCAN", "program": "dft", "known_error": "In our tests on 74 crystals, none a known magnet or with a U, 83 quadrupole couplings lay typically 10% from the measured ones, but small ones can be far off, and in four salts with nearly degenerate d orbitals Fe's Mössbauer splittings were mostly 1.6 to 3 times too large."}, "notes": ["The gradients are for atoms at rest. Vzz is the tensor's principal value of largest size.", "The gradients are those of the magnetic state, whose order, uneven filling of the orbitals or slight distortion can give a site a gradient or an asymmetry that the structure's symmetry forbids. Where it makes a site's atoms differ, the largest is given."], "caution": "The crystal's structure or ground state is in some doubt; see the notes after the results.", "values": {"sites": {"Zr": {"Vzz_1e21_V_per_m2": 0.0}, "Cd": {"Vzz_1e21_V_per_m2": 9.64, "asymmetry": 0.0, "Vzz_axis": "along ⟨100⟩"}}}, "structure": {"cell": {"a": 4.388}, "sites": [["Zr", "1a", 0, 0, 0], ["Cd", "3c", 0, 0.5, 0.5]], "relaxed_in": "r²SCAN", "starting_structure": "a measured one from the Crystallography Open Database"}, "ground_state": {"method": "r²SCAN", "program": "dft", "energy_above_hull_meV_per_atom": 0, "magnetic_order": "antiferromagnetic", "kind_of_order_is_decided_in_this_method": false}, "notes_on_the_results": {"notes": ["Among the atoms of Cd, Vzz lies along 3 different directions.", "The remaining notes are on the crystal's structure and ground state.", "The crystal's relaxation began in space group P4/mmm with 4 atoms in the primitive cell, and ended within 0.03 Å of the higher symmetry of space group Pm-3m.", "The magnetic order is undecided, since the lowest states are too close to rank with confidence. Only some starts reach its moments, and DFT often gives such a metal moments that the real one lacks, so this one's may not be real."]}, "run_times": {"this_property": ["r²SCAN single point with electric field gradients, 2 runs (8 atoms, spin-polarised): 23 s (10×10×10 k-mesh) and 28 s (13×13×13 k-mesh) on 16 vCPUs."]}}